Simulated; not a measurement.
{"formula": "Mn2GaN", "space_group": "C2/m", "property": "electric field gradients and quadrupole couplings", "method": {"name": "r²SCAN", "program": "dft", "known_error": "In our tests on 74 crystals, none a known magnet or with a U, 83 quadrupole couplings lay typically 10% from the measured ones, but small ones can be far off, and in four salts with nearly degenerate d orbitals Fe's Mössbauer splittings were mostly 1.6 to 3 times too large."}, "notes": ["The gradients are for atoms at rest. Vzz is the tensor's principal value of largest size. A coupling is the size of eQVzz/h, for the isotope's tabulated quadrupole moment Q (Stone, IAEA, INDC(NDS)-0833, 2021).", "The gradients are those of the magnetic state, whose order, uneven filling of the orbitals or slight distortion can give a site a gradient or an asymmetry that the structure's symmetry forbids. Where it makes a site's atoms differ, the largest is given. An NQR line leaves out the hyperfine field of that order, which would split it.", "The remaining notes are on the crystal's structure and ground state.", "r²SCAN can give a metal moments that are too large, or that the real one lacks, and can choose the wrong order.", "r²SCAN's large moments on Mn made several metals' volumes over 5% too large in our tests."], "caution": "Some of these results are doubtful; see the notes after them.", "structure": {"cell": {"a": 5.032, "b": 2.9, "c": 6.801, "beta": 104.99}, "sites": [["Mn", "4i", 0.2333, 0, 0.6734], ["Ga", "2a", 0, 0, 0], ["N", "2d", 0, 0.5, 0.5]], "relaxed_in": "r²SCAN", "starting_structure": "a calculated one from the Alexandria database"}, "values": {"sites": {"Mn": {"Vzz_1e21_V_per_m2": 1.19, "asymmetry": 0.03, "isotope": "55Mn", "quadrupole_coupling_size_MHz": 9.51, "highest_NQR_line_MHz": 2.85}, "Ga": {"Vzz_1e21_V_per_m2": -11.3, "asymmetry": 0.16, "Vzz_axis": "at 35° to its shortest bond (to Mn)", "isotope": "69Ga", "quadrupole_coupling_size_MHz": 46.8, "highest_NQR_line_MHz": 23.5}, "N": {"Vzz_1e21_V_per_m2": -0.56, "asymmetry": 0.9, "isotope": "14N", "quadrupole_coupling_size_MHz": 0.279, "highest_NQR_line_MHz": 0.272}}}, "ground_state": {"method": "r²SCAN", "program": "dft", "energy_above_hull_meV_per_atom": 37, "magnetic_order": "antiferromagnetic"}, "notes_on_the_results": {"notes": ["By Löwdin's projections, Ga's p orbital along the axis of Vzz holds 1.08 electrons, and the two across it 0.69 each on average. These counts move charge from anions to cations, so they compare only between sites with like neighbours, and to about 0.03 electron. In our tests such counts followed large changes of a gradient, but not always those of about 10%.", "At Mn and N, a coarser mesh of k-points may change the gradient by up to a quarter, or by 0.04 × 10²¹ V/m² where it is small.", "Where the asymmetry is near 1, Vzz's sign and axis say little.", "The remaining notes are on the crystal's structure and ground state.", "The crystal's structure is within 0.1 Å of space group R-3m.", "The crystal's relaxation began in space group R3m with 4 atoms in the primitive cell, and didn't keep that symmetry."]}, "run_times": {"this_property": ["r²SCAN single point with electric field gradients, 2 runs (8 atoms, spin-polarised): 44 s (1,890 k-points) and 85 s (4,104 k-points) on 16 vCPUs (Intel Xeon).", "r²SCAN single point (8 atoms, 880 k-points, spin-polarised): 37 s on 16 vCPUs (Intel Xeon).", "Together these used 44 vCPU-minutes."]}}